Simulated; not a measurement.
{"formula": "Ca2ScGaO", "space_group": "P4/mmm", "property": "relaxed structure and formation energy", "method": {"name": "r²SCAN", "program": "dft", "known_error": "On compounds other than oxides and halides in our tests, it missed measured formation enthalpies by 0.06 eV per atom and volumes by 1.6% on average. Its competing phases and elements may have used any of our builds. Put on one zero, their energies agreed within 0.13 meV per atom in nine of ten, but about one magnetic run in fifty ended in another state."}, "notes": ["A learned potential took the relaxation's first steps, and DFT finished it. No distortion of lower symmetry was looked for, except any that an order of spins or orbitals brings, so the crystal may be unstable against one.", "The hull is built from a list of measured and predicted phases of these elements, in the same method. Most of those were relaxed by a learned potential and then loosely by DFT, which in a few left the potential's cell as it was.", "In our tests the cohesive energies of 22 transition metals missed by 0.4 eV per atom on average, and a compound carries its elements' errors in proportion.", "The formation energy is relative to fcc Ca, hcp Sc (ferromagnetic in r²SCAN, unlike the real metal; the moments lower that metal by about 40 meV per Sc atom), α-Ga and O₂ molecules.", "Our list of phases has no other structure of this formula, so none was compared."], "caution": "Some of these results are doubtful; see the notes after them.", "structure": {"cell": {"a": 4.669, "c": 4.493}, "sites": [["Ca", "2e", 0, 0.5, 0.5], ["Sc", "1a", 0, 0, 0], ["Ga", "1c", 0.5, 0.5, 0], ["O", "1b", 0, 0, 0.5]], "relaxed_in": "r²SCAN", "before_relaxation": {"source": "a calculated one from the Alexandria database", "space_group": "P4/mmm", "cell": {"a": 4.731, "c": 4.484}, "sites": [["Ca", "2e", 0, 0.5, 0.5], ["Sc", "1a", 0, 0, 0], ["Ga", "1c", 0.5, 0.5, 0], ["O", "1b", 0, 0, 0.5]]}}, "values": {"formation_energy_eV_per_atom": -1.506, "energy_above_hull_meV_per_atom": 81, "cohesive_energy_eV_per_atom": 4.28, "band_gap_eV": 0.0, "states_at_fermi_level_per_eV_per_atom": 0.15, "unenhanced_sommerfeld_coefficient_mJ_per_K2_per_mol_of_atoms": 0.35, "density_g_per_cm3": 3.57, "volume_Å3_per_atom": 19.59, "magnetic_order": "none", "dimensions_of_bonding": 3, "is_polar": false, "nearest_neighbours_Å": {"Sc–O": 2.25, "Ca–O": 2.33, "Ca–Ga": 3.24}, "neighbours": {"Ca": "2 O at 2.33 Å (180° apart), 4 Sc at 3.24 Å and 4 Ga at 3.24 Å", "Sc": "2 O at 2.25 Å (180° apart), 8 Ca at 3.24 Å and 4 Ga at 3.30 Å", "Ga": "8 Ca at 3.24 Å and 4 Sc at 3.30 Å [cuboctahedron]", "O": "2 Sc at 2.25 Å and 4 Ca at 2.33 Å [OSc₂Ca₄ octahedron]"}, "shortest_distances_of_other_pairs_Å": {"Ca–Ca": 3.3}, "lowest_mixture_of_other_formulas": [{"formula": "CaO", "space_group": "Fm-3m", "share_of_atoms": 0.4, "formation_energy_eV_per_atom": -3.219, "structure_is_from": "the Materials Project"}, {"formula": "Sc3Ga2", "space_group": "I4/mcm", "share_of_atoms": 0.333, "formation_energy_eV_per_atom": -0.643, "structure_is_from": "the Materials Project"}, {"formula": "Ca28Ga11", "space_group": "Imm2", "share_of_atoms": 0.236, "formation_energy_eV_per_atom": -0.362, "structure_is_from": "the Materials Project"}, {"formula": "Ca", "share_of_atoms": 0.03}], "energy_above_that_mixture_meV_per_atom": 81}, "notes_on_the_results": {"notes": ["The states at the Fermi level are averaged over about 0.1 eV. Its bands overlap so little that this average may be what gives it most of them, so they and the Sommerfeld coefficient are only rough.", "No lower state came from starting with parallel or opposed spins.", "It has no gap, as the valence and conduction bands overlap, by at least 0.20 eV.", "Its bands, in r²SCAN, touch or overlap only slightly, and that functional can close a real gap."]}, "run_times": {"relaxation_and_ground_state": ["The learned potential PET-MAD, first guess at the structure, which DFT may not use (5 atoms): 17 s on 4 vCPUs (AMD EPYC).", "r²SCAN single point, 11 runs: from 6 s (5 atoms, 320 k-points, light settings) to 20 s (10 atoms, 160 k-points, spin-polarised, light settings) on 4 vCPUs (Intel Xeon), summing to 2.0 min.", "r²SCAN relaxation (5 atoms, 360 k-points, 5 steps): 10 s on 4 vCPUs (Intel Xeon).", "r²SCAN single point with band energies, 3 runs (5 atoms, 432 k-points): from 7 s (bands at 6 k-points) to 15 s (bands at 210 k-points) on 4 vCPUs (Intel Xeon), summing to 31 s.", "r²SCAN single point with band energies (5 atoms, 432 k-points, bands at 662 k-points): 8 s on 16 vCPUs (AMD EPYC).", "Together these used 14 vCPU-minutes."]}}